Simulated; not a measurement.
{"formula": "KNa2PO3S", "space_group": "Cm", "property": "effective masses", "method": {"name": "r²SCAN without spin–orbit coupling or phonons, as the bare bands' conductivity masses, averaged over each edge's carriers at 300 K", "program": "The DFT code and BoltzTraP2 26.3.1", "known_error": "We have no test on bands as narrow as its holes', whose masses depend strongly on the functional, and whose real carriers often hop as small polarons, while in our tests the electrons' masses of 12 semiconductors were 8% off HSE06's."}, "notes": ["A carrier's mass is the harmonic mean over directions.", "The distance to the next band is the least at one k-point, among the states within 0.1 eV of the edge.", "Values are capped at 50 mₑ. A heavier mass is only rough, and the interpolation's noise can make it far too light.", "Coordinates of k are in the reciprocal axes of the conventional cell.", "The remaining notes are on the crystal's structure and ground state.", "The gap in r²SCAN is typically 20 to 30% too narrow, by our tests."], "structure": {"cell": {"a": 7.671, "b": 7.9, "c": 5.483, "beta": 127.86}, "sites": [["K", "2a", 0, 0, 0], ["Na", "4b", -0.0012, 0.2845, 0.4565], ["P", "2a", 0.3932, 0, 0.8911], ["O", "2a", 0.3785, 0, 0.5991], ["O", "4b", 0.2905, 0.1608, 0.9123], ["S", "2a", 0.724, 0, 0.29]], "relaxed_in": "r²SCAN", "starting_structure": "a calculated one from the Open Quantum Materials Database"}, "values": {"electron_mass_mₑ": 0.44, "electron_masses_by_direction_mₑ": {"at 18° from the normal to the bc plane": 0.39, "along b": 0.45, "at 18° from c": 0.49}, "electron_density_of_states_mass_mₑ": 0.43, "effective_density_of_conduction_states_at_300_K_per_cm3": 7.2e+18, "conduction_bottom_at": "Γ", "distance_to_the_next_conduction_band_eV": 1.77, "hole_mass_mₑ": 5.1, "hole_masses_by_direction_mₑ": {"at 8° from the normal to the bc plane": 1.9, "along b": 27, "at 8° from c": "over 50"}, "hole_density_of_states_mass_mₑ": 14, "effective_density_of_valence_states_at_300_K_per_cm3": 1.3e+21, "valence_top_at": "near k = (0.54, 0, 0)", "distance_to_the_next_valence_band_eV": 0.08}, "ground_state": {"method": "r²SCAN", "program": "dft", "energy_above_hull_meV_per_atom": 14, "magnetic_order": "none"}, "notes_on_the_results": {"notes": ["Holes, whose edge lies at a point near k = (0.54, 0, 0): 1.88 mₑ at 8° from the normal to the bc plane, 27.3 along b and 78 at 8° from c, with a harmonic mean of 5.15. Their density-of-states mass, with all bands and valleys, is 13.8 mₑ. At the edge's own wavevector, the next band lies 0.35 eV lower. Among the states within 0.1 eV of the edge, that vertical distance falls to about 0.08 eV."]}, "run_times": {"this_property": ["r²SCAN single point with band energies, 3 runs (8 atoms, 75 k-points): from 4 s (bands at 1 k-point) to 22 s (bands at 116 k-points) on 4 vCPUs (Intel Xeon), summing to 35 s.", "r²SCAN single point with band energies, 3 runs (8 atoms, 75 k-points): from 7 s to 14 s (both of those: bands at 320 k-points) on 16 vCPUs (Intel Xeon), summing to 32 s.", "BoltzTraP2, band interpolation and Boltzmann transport (8 atoms, 3 bands, 517 irreducible k-points): 9 s on 4 vCPUs (Intel Xeon).", "Together these used 11 vCPU-minutes."]}}